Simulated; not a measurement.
{"formula": "NbCoSn", "space_group": "F-43m", "property": "orbital make-up of the electronic states", "method": {"name": "r²SCAN, with Löwdin's projections of the states", "program": "our DFT code", "known_error": "In our tests on 61 crystals, our DFT code and VASP agreed within 0.05 eV on a centre and 1 point on a share nine times in ten, but another choice of orbitals often changes a share by 10 to 60% of itself, and typically moves a centre by 0.1 eV, or by 0.3 for an early metal's d and 0.7 for a metal's p."}, "notes": ["Our DFT code projects the states on free atoms' orbitals, made orthogonal by Löwdin's method, and our own script averages over energy, so counts and shares are approximate.", "A shell's centre is the mean energy of the middle 80% of its filled states, over all its element's atoms, and its marks are the means around their 10% and 90% points. Its count includes its share of the bonds, so a formally empty shell has one too.", "Energies are from the valence-band top, and states are counted down to −12 eV, or −17 for Nb 4d, Sn 5s and Sn 5p. A shell may have gaps between its marks, so its centre is a mean and needn't be a level. Weight in a distant band can pull a mark far out, and the centre too.", "The shares of the highest filled and the lowest empty state are means over any states that are degenerate with them. Those within 0.3 eV can differ, since a flatter band nearby can outweigh that state.", "The rest of the states lies in shells that aren't named, such as most elements' outer s, or in no orbital, as between the atoms. Most metals' empty p shells aren't projected on, so their neighbours' counts and shares take in part of that weight.", "These states are calculated without spin–orbit coupling, which would split Sn 5p.", "The remaining notes are on the crystal's structure and ground state.", "In an intermetallic compound, boride, carbide or silicide of a transition metal, the gap in r²SCAN can be too wide as well as too narrow."], "caution": "The crystal's structure or ground state is in some doubt; see the notes after the results.", "structure": {"cell": {"a": 5.93}, "sites": [["Nb", "4a", 0, 0, 0], ["Co", "4c", 0.25, 0.25, 0.25], ["Sn", "4b", 0.5, 0.5, 0.5]], "relaxed_in": "r²SCAN", "starting_structure": "a calculated one from the Materials Project"}, "values": {"filled_shells": {"Nb 4d": {"electrons_per_atom": 4.3, "centre_eV": -1.82, "lower_mark_eV": -4.8, "upper_mark_eV": -0.4}, "Co 3d": {"electrons_per_atom": 7.9, "centre_eV": -1.38, "lower_mark_eV": -2.8, "upper_mark_eV": -0.4}, "Sn 5s": {"electrons_per_atom": 1.3, "centre_eV": -7.67, "lower_mark_eV": -8.7, "upper_mark_eV": -4.6}, "Sn 5p": {"electrons_per_atom": 3.0, "centre_eV": -2.56, "lower_mark_eV": -4.4, "upper_mark_eV": -0.4}}, "shares_within_0.3_eV_of_the_valence_band_top_percent": {"Co 3d": 54, "Nb 4d": 24, "Sn 5p": 17, "the rest": 5}, "shares_within_0.3_eV_of_the_conduction_band_bottom_percent": {"Co 3d": 46, "Nb 4d": 41, "Sn 5p": 11, "the rest": 1}, "shares_of_the_highest_filled_state_percent": {"Co 3d": 64, "Nb 4d": 24, "Sn 5p": 7, "the rest": 5}, "shares_of_the_lowest_empty_state_percent": {"Co 3d": 58, "Nb 4d": 30, "Sn 5p": 12, "the rest": 1}}, "ground_state": {"method": "r²SCAN", "program": "our DFT code", "energy_above_hull_meV_per_atom": 0, "magnetic_order": "none"}, "notes_on_the_results": {"notes": ["The remaining notes are on the crystal's structure and ground state.", "Learned potentials relaxed some other structures of this formula and put them higher, and DFT didn't calculate them, so one may still be lower."]}, "run_times": {"this_property": ["Our DFT code, r²SCAN single point with density of states (3 atoms, 8×8×8 k-mesh, 16×16×16 k-mesh for the density of states): 9 s on 4 vCPUs (AMD EPYC)."]}}